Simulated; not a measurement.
{"formula": "Cr4OF11", "space_group": "P2", "property": "orbital make-up of the electronic states", "method": {"name": "r²SCAN+U (U = 1 eV on Cr), with Löwdin's projections of the states", "program": "our DFT code", "known_error": "In our tests on eleven compounds of Cr to Ni, VASP's U, which acts on other orbitals than our DFT code's, gave the d states 1 to 9 points more of the valence edge, in one made the lowest empty state another band's, and moved the d states' centre up by up to 0.4 eV and the anion's p down by up to 0.6 in the five where those were compared, while another choice of orbitals often changes a share by 10 to 60% of itself."}, "notes": ["Our DFT code projects the states on free atoms' orbitals, made orthogonal by Löwdin's method, and our own script averages over energy, so counts and shares are approximate.", "A shell's centre is the mean energy of the middle 80% of its filled states, over all its element's atoms, and its marks are the means around their 10% and 90% points. Its count includes its share of the bonds, so a formally empty shell has one too.", "What a shell has below the lowest energy that is counted, as in the 2s bands of N, O and F, is left out, so its count can be short.", "Energies are from the valence-band top, and states are counted down to −12 eV. A shell may have gaps between its marks, so its centre is a mean and needn't be a level. Weight in a distant band can pull a mark far out, and the centre too.", "The U lowers the filled states of the shell that it acts on and raises the empty ones, so these figures depend on its size.", "The shares of the highest filled and the lowest empty state are means over any states that are degenerate with them. Those within 0.3 eV can differ, since a flatter band nearby can outweigh that state.", "The rest of the states lies in shells that aren't named, such as most elements' outer s, or in no orbital, as between the atoms. Most metals' empty p shells aren't projected on, so their neighbours' counts and shares take in part of that weight.", "The remaining notes are on the crystal's structure and ground state.", "In our tests on five chlorides and bromides, the gap in r²SCAN with a U was up to 1.5 eV too narrow. We have tested no fluoride, whose gap may be several eV too narrow.", "r²SCAN+U can choose the wrong magnetic order, or give one to a crystal that really has none."], "caution": "The crystal's structure or ground state is in some doubt; see the notes after the results.", "structure": {"cell": {"a": 5.251, "b": 4.929, "c": 7.094, "beta": 95.22}, "sites": [["Cr", "2e", 0.0004, 0, 0.2375], ["Cr", "2e", 0.4992, 0.4951, 0.7498], ["O", "1a", 0, 0.126, 0], ["F", "1b", 0, 0.8792, 0.5], ["F", "1c", 0.5, 0.3557, 0], ["F", "1d", 0.5, 0.6328, 0.5], ["F", "2e", 0.1838, 0.6791, 0.1838], ["F", "2e", 0.1845, 0.3106, 0.6853], ["F", "2e", 0.315, 0.1803, 0.3164], ["F", "2e", 0.3152, 0.8107, 0.8175]], "relaxed_in": "r²SCAN+U (U = 1 eV on Cr)", "starting_structure": "a calculated one from the Alexandria database"}, "values": {"filled_shells": {"Cr 3d": {"electrons_per_atom": 3.8, "centre_eV": -2.85, "lower_mark_eV": -6.1, "upper_mark_eV": -0.6}, "O 2p": {"electrons_per_atom": 4.6, "centre_eV": -3.28, "lower_mark_eV": -5.4, "upper_mark_eV": -1.3}, "F 2p": {"electrons_per_atom": 5.6, "centre_eV": -4.36, "lower_mark_eV": -6.2, "upper_mark_eV": -2.6}}, "shares_within_0.3_eV_of_the_valence_band_top_percent": {"Cr 3d": 51, "O 2p": 32, "F 2p": 11, "the rest": 6}, "shares_within_0.3_eV_of_the_conduction_band_bottom_percent": {"O 2p": 55, "Cr 3d": 35, "F 2p": 5, "the rest": 5}, "shares_of_the_highest_filled_state_percent": {"Cr 3d": 48, "O 2p": 39, "F 2p": 9, "the rest": 4}, "shares_of_the_lowest_empty_state_percent": {"O 2p": 57, "Cr 3d": 35, "F 2p": 2, "the rest": 6}, "other_spins_edge_below_the_valence_band_top_eV": 2.04, "other_spins_edge_above_the_conduction_band_bottom_eV": 2.33, "top_and_bottom_have_opposite_spins": false}, "ground_state": {"method": "r²SCAN+U", "program": "our DFT code", "energy_above_hull_meV_per_atom": 30, "magnetic_order": "ferromagnetic", "kind_of_order_is_decided_in_this_method": false}, "notes_on_the_results": {"notes": ["The remaining notes are on the crystal's structure and ground state.", "The magnetic order is undecided, since the lowest states are too close to rank with confidence.", "The electrons with a U may settle in several states, and this is the lowest that a search found in this cell."]}, "run_times": {"this_property": ["Our DFT code, r²SCAN+U single point with density of states (16 atoms, 144 k-points, 968-point k-mesh for the density of states, spin-polarised): 67 s on 16 vCPUs (AMD EPYC)."]}}